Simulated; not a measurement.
{"formula": "Nd2MoO6", "space_group": "I4_1/acd", "property": "lattice thermal conductivity", "of": {"temperature_K": 600}, "method": {"name": "the phonons' Boltzmann equation with three-phonon, four-phonon and isotope scattering, and wave-like tunnelling between branches, on forces from r²SCAN", "program": "Our DFT code, phono3py 4.13 and FourPhonon 1.3, with our own scripts for the force constants", "known_error": "In our test of r²SCAN near 300 K on 7 crystals with such strongly damped phonons, it was typically a factor of 1.4 from the measured value, and mostly too low."}, "notes": ["The crystal is taken as perfectly ordered, and any mixing of its elements on one kind of site, as in a solid solution, would usually lower the conductivity, and greatly if their masses differ widely.", "The conductivity is a mean over directions, for the perfect lattice as it is at 0 K, whether or not that survives to this temperature.", "The force constants were fitted to the forces in 40 randomly displaced supercells, with Born charges found by perturbation theory in our DFT code with r²SCAN.", "The strongest bonds set the cubic forces' share, which says little of a loosely held atom.", "The carriers' medians are weighted by the heat that each mode carries, and that of the free path needn't be the product of the other two. These medians follow whichever modes still carry the heat, so more scattering can raise them.", "Branches are counted from the lowest at each wavevector.", "The phonons' mesh has 150 wavevectors, and a listed mode's share of the heat is that of all its equivalent wavevectors together. The modes nearest Γ also stand for the longer waves that the mesh misses, so their shares, and those of the lowest frequencies, depend on the mesh.", "Tunnelling between branches is in the conductivity, and is left out of the shares of the heat and of the medians.", "The 4f levels of Nd, which scatter phonons and hold heat in a real crystal, are left out.", "An element's sites are numbered in the order in which the structure lists them.", "Wavevectors q are in the reciprocal axes of the conventional cell.", "Our tests of these vibrations against measurement had no crystal with a partly filled 4f shell in the core.", "The remaining notes are on the crystal's structure and ground state.", "Nd is calculated as trivalent, with its 4f electrons held in the core, so their moment and levels are left out. Its PAW file is pslibrary's, regenerated with an added f projector that was set by agreement with VASP.", "The gap in r²SCAN is usually too narrow, but the 4f levels that are left out, above all Pr's and Tb's, can really lie inside a wide gap, and make the real one narrower still."], "caution": "Some of these results are doubtful; see the notes after them.", "values": {"conductivity_W_per_m_K": 1.9, "conductivity_by_axis_W_per_m_K": {"a": 2.2, "b": 2.2, "c": 1.4}, "isotopically_pure_conductivity_W_per_m_K": 1.9, "conductivity_in_100_nm_grains_W_per_m_K": 1.8, "conductivity_by_axis_within_one_100_nm_grain_W_per_m_K": {"a": 2.1, "b": 2.1, "c": 1.2}, "frequency_below_which_heat_is_carried_in_100_nm_grains_cm-1": {"50%": 104, "90%": 517}, "percent_of_heat_by_the_lowest_three_branches_in_100_nm_grains": 26, "lattice_thermal_diffusivity_mm2_per_s": 0.72, "isochoric_heat_capacity_MJ_per_m3_K": 2.69, "heat_carriers": {"median_free_path_nm": 2.1, "median_speed_km_per_s": 2.6, "median_lifetime_ps": 1.3, "percent_of_heat_capacity_that_carries_half_the_heat": 3.5}, "frequency_below_which_heat_is_carried_cm-1": {"50%": 88, "90%": 504}, "percent_of_heat_by_frequency_cm-1": {"0 to 100": 54, "100 to 200": 11, "200 to 300": 4, "300 to 400": 10, "400 to 500": 11, "500 to 600": 4, "600 to 700": 0, "700 to 800": 2, "over 800": 4}, "percent_of_heat_by_branch": {"1": 11, "2": 9, "3": 9, "4": 6, "5": 9, "6": 1, "7 to 108": 54}, "modes_that_carry_the_most_heat": [{"branch": 3, "at": "q = (0, 0, 1/3)", "equivalent_wavevectors": 2, "frequency_cm-1": 21, "speed_km_per_s": 5.8, "lifetime_ps": 60, "percent_of_heat": 7.2}, {"branch": 1, "at": "q = (1/5, 0, 1/3)", "equivalent_wavevectors": 8, "frequency_cm-1": 32, "speed_km_per_s": 2.6, "lifetime_ps": 6.8, "percent_of_heat": 3.3}, {"branch": 5, "at": "q = (1/5, 0, 1/3)", "equivalent_wavevectors": 8, "frequency_cm-1": 61, "speed_km_per_s": 4.2, "lifetime_ps": 2.5, "percent_of_heat": 3.1}, {"branch": 4, "at": "q = (1/5, 0, 0)", "equivalent_wavevectors": 4, "frequency_cm-1": 59, "speed_km_per_s": 4.3, "lifetime_ps": 3.3, "percent_of_heat": 2.5}, {"branch": 1, "at": "q = (1/5, 0, 0)", "equivalent_wavevectors": 4, "frequency_cm-1": 30, "speed_km_per_s": 2.5, "lifetime_ps": 7.6, "percent_of_heat": 2.0}, {"branch": 1, "at": "q = (1/5, 0, 2/3)", "equivalent_wavevectors": 8, "frequency_cm-1": 36, "speed_km_per_s": 2.7, "lifetime_ps": 4.9, "percent_of_heat": 1.9}, {"branch": 5, "at": "q = (0, 0, 2/3)", "equivalent_wavevectors": 2, "frequency_cm-1": 41, "speed_km_per_s": 5.7, "lifetime_ps": 12, "percent_of_heat": 1.9}, {"branch": 2, "at": "q = (1/5, 0, 1/3)", "equivalent_wavevectors": 8, "frequency_cm-1": 34, "speed_km_per_s": 2.6, "lifetime_ps": 3.8, "percent_of_heat": 1.8}], "heat_capacity_weighted_anharmonic_linewidth_percent_of_frequency": 6.4, "cubic_forces_at_classical_thermal_displacements_percent_of_harmonic": 19, "four_phonon_percent_of_heat_carrying_phonons_scattering": 13, "tunnelling_percent_of_conductivity": 33}, "structure": {"origin_choice": 2, "cell": {"a": 5.693, "c": 31.704}, "sites": [["Nd", "16d", 0, 0.25, 0.0381], ["Mo", "8a", 0, 0.25, 0.375], ["O", "16e", 0.2439, 0, 0.25], ["O", "32g", 0.1688, 0.0783, 0.8391]], "relaxed_in": "r²SCAN", "starting_structure": "a calculated one from the Materials Project"}, "ground_state": {"method": "r²SCAN", "program": "our DFT code", "energy_above_hull_meV_per_atom": 0, "magnetic_order_without_4f_moments": "none"}, "notes_on_the_results": {"notes": ["The conductivity would be 11% higher without four-phonon scattering, and 1% higher in the relaxation-time approximation.", "Our own correction for the longest sound waves, which phono3py's mesh samples poorly, has taken 5% off the conductivity.", "The grains' walls are taken to scatter every phonon. The conductivity in grains includes 0.63 W/(m K) of tunnelling, which was calculated again with the walls' scattering added to the modes' widths. The values by axis within one grain include tunnelling.", "Tunnelling isn't calculated again for the mean values without four-phonon scattering and with one isotope of each element, but is held at 0.63 W/(m K).", "By the fitted force constants, the lowest optical mode at Γ is 47 cm⁻¹, moving the atoms mostly perpendicular to c, with 80% of its kinetic energy on Nd and 12% on O; and the lowest mode of the waves that double the cell, at the zone-boundary point q = (0, 0, 1), is 28 cm⁻¹, moving the atoms mostly perpendicular to c, with 62% of its kinetic energy on Nd, 19% on O (13% on O2) and 19% on Mo. Under 40 cm⁻¹ the fit can be off by tens of cm⁻¹, and can hide a weak instability. A mode can be low because its atoms are heavy, so these shares needn't show which atom is held most loosely.", "At 600 K its phonons are strongly damped. Heat then also shifts their frequencies, which is left out, and can change the value by a third or more.", "A separate calculation of its harmonic spectrum, by frozen waves, found no imaginary mode at its own wavevectors."]}, "run_times": {"this_property": ["Drawing of randomly displaced supercells: 3 s on 4 vCPUs (AMD EPYC).", "Our DFT code, r²SCAN single point, 44 runs: from 12 s (108 atoms, 2 k-points) to 57 s (144 atoms, 6 k-points) on 16 vCPUs, summing to 22 min.", "Our DFT code, r²SCAN DFPT permittivity and Born charges with their ground state (36 atoms, 25 k-points): 4.1 min on 16 vCPUs (AMD EPYC).", "phono3py and FourPhonon, phonon Boltzmann transport with three-phonon scattering and randomly sampled four-phonon processes, after a fit of force constants to given forces (36 atoms, 150 three-phonon q-points): 6.0 min on 16 vCPUs (AMD EPYC).", "Together these used 8.6 vCPU-hours."]}}